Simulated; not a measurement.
{"series": "Ions by the loss of H from MH2(NEtMe), in the gas", "what_changes": "the central atom, M", "about": "These values are gathered from the members' own records, and the series may have further members that aren't given here. A pair of members is compared in the methods that have both. The methods disagree on it if two put it in opposite orders, each by more than any stated margin, and it's otherwise too close to tell if one is within that margin. Signs are counted likewise. A percentage is null where the mean size is within the margin. Agreement between methods doesn't show that they're right.", "quantities": [{"quantity": "the threshold at 0 K of dissociative attachment, with the electron on what is lost, in eV", "methods_and_checks": ["A threshold is the least energy that an electron has to bring for the parts at rest, with no barrier or resonance calculated, and a negative one means that the step gives out energy. Single points in PySCF, in a triple-zeta basis with diffuse functions (quadruple zeta for CCSD(T)), on ωB97X-D3(BJ) structures, with a shared spin–orbit shift and, unless the value is vertical, zero-point energy. A member may never have been made. Each ion has the lowest form that any start reached. Other isomers weren't searched for, and may lie lower. Thresholds of attachment aren't checked against measurements."], "members": [{"member": "e⁻ + BH2(NEtMe) → BH(NEtMe) + H⁻", "ωB97M-V": 3.81, "PBE0-D3(BJ)": 3.75, "r²SCAN-D4": 3.61, "B2GP-PLYP-D3(BJ)": 3.94, "CCSD(T)": 3.8}, {"member": "e⁻ + AlH2(NEtMe) → AlH(NEtMe) + H⁻", "ωB97M-V": 2.97, "PBE0-D3(BJ)": 2.84, "r²SCAN-D4": 2.77, "B2GP-PLYP-D3(BJ)": 3.07, "CCSD(T)": 2.94}, {"member": "e⁻ + GaH2(NEtMe) → GaH(NEtMe) + H⁻", "ωB97M-V": 2.71, "PBE0-D3(BJ)": 2.74, "r²SCAN-D4": 2.67, "B2GP-PLYP-D3(BJ)": 2.9, "CCSD(T)": 2.79}, {"member": "e⁻ + InH2(NEtMe) → InH(NEtMe) + H⁻", "ωB97M-V": 2.31, "PBE0-D3(BJ)": 2.32, "r²SCAN-D4": 2.22, "B2GP-PLYP-D3(BJ)": 2.43, "CCSD(T)": 2.33}, {"member": "e⁻ + SiH2(NEtMe) → SiH(NEtMe) + H⁻", "ωB97M-V": 1.28, "PBE0-D3(BJ)": 1.64, "r²SCAN-D4": 1.68, "B2GP-PLYP-D3(BJ)": 1.62, "CCSD(T)": 1.38}, {"member": "e⁻ + PH2(NEtMe) → PH(NEtMe) + H⁻", "ωB97M-V": 2.37, "PBE0-D3(BJ)": 2.4, "r²SCAN-D4": 2.29, "B2GP-PLYP-D3(BJ)": 2.52, "CCSD(T)": 2.4}, {"member": "e⁻ + AsH2(NEtMe) → AsH(NEtMe) + H⁻", "ωB97M-V": 2.05, "PBE0-D3(BJ)": 2.13, "r²SCAN-D4": 2.03, "B2GP-PLYP-D3(BJ)": 2.22, "CCSD(T)": 2.12}, {"member": "e⁻ + SbH2(NEtMe) → SbH(NEtMe) + H⁻", "ωB97M-V": 1.87, "PBE0-D3(BJ)": 1.95, "r²SCAN-D4": 1.85, "B2GP-PLYP-D3(BJ)": 2.04, "CCSD(T)": 1.92}], "agreement": {"margin": 0.05, "all methods": {"on_each_member's_sign": {"agree": 8, "disagree": 0}, "on_each_pair's_order": {"agree": 28, "disagree": 0}}, "PBE0-D3(BJ) against ωB97M-V": {"on_each_member's_sign": {"agree": 8, "disagree": 0}, "on_each_pair's_order": {"agree": 28, "disagree": 0}, "mean_difference": 0.05, "mean_absolute_difference_as_percent_of_the_mean_size": 4.0, "mean_absolute_difference_in_changes_between_members_as_percent_of_their_mean_size": 17.2}, "r²SCAN-D4 against ωB97M-V": {"on_each_member's_sign": {"agree": 8, "disagree": 0}, "on_each_pair's_order": {"agree": 28, "disagree": 0}, "mean_difference": -0.0313, "mean_absolute_difference_as_percent_of_the_mean_size": 5.4, "mean_absolute_difference_in_changes_between_members_as_percent_of_their_mean_size": 21.2}, "B2GP-PLYP-D3(BJ) against ωB97M-V": {"on_each_member's_sign": {"agree": 8, "disagree": 0}, "on_each_pair's_order": {"agree": 28, "disagree": 0}, "mean_difference": 0.171, "mean_absolute_difference_as_percent_of_the_mean_size": 7.1, "mean_absolute_difference_in_changes_between_members_as_percent_of_their_mean_size": 8.6}, "CCSD(T) against ωB97M-V": {"on_each_member's_sign": {"agree": 8, "disagree": 0}, "on_each_pair's_order": {"agree": 28, "disagree": 0}, "mean_difference": 0.0387, "mean_absolute_difference_as_percent_of_the_mean_size": 2.0, "mean_absolute_difference_in_changes_between_members_as_percent_of_their_mean_size": 6.1}}}, {"quantity": "the threshold at 0 K of dissociative ionisation, in eV", "methods_and_checks": ["A threshold is the least energy that an electron has to bring for the parts at rest, with no barrier or resonance calculated, and a negative one means that the step gives out energy. Single points in PySCF, in a triple-zeta basis with diffuse functions (quadruple zeta for CCSD(T)), on ωB97X-D3(BJ) structures, with a shared spin–orbit shift and, unless the value is vertical, zero-point energy. A member may never have been made. Each ion has the lowest form that any start reached. Other isomers weren't searched for, and may lie lower. The check that follows covers only the members that are marked as within it. On 16 measured thresholds of dissociative ionisation (of halomethanes, three hydrides and three carbonyls), ωB97M-V is off by a mean of 0.25 eV (2.1%), which passes the limit of 3% that was set beforehand, as do its trends."], "members": [{"member": "e⁻ + BH2(NEtMe) → BH(NEtMe)⁺ + H + 2 e⁻", "ωB97M-V": 10.65, "PBE0-D3(BJ)": 10.64, "r²SCAN-D4": 10.66, "B2GP-PLYP-D3(BJ)": 10.61, "CCSD(T)": 10.74}, {"member": "e⁻ + AlH2(NEtMe) → AlH(NEtMe)⁺ + H + 2 e⁻", "ωB97M-V": 9.81, "PBE0-D3(BJ)": 9.7, "r²SCAN-D4": 9.78, "B2GP-PLYP-D3(BJ)": 9.8, "CCSD(T)": 9.91}, {"member": "e⁻ + GaH2(NEtMe) → GaH(NEtMe)⁺ + H + 2 e⁻", "ωB97M-V": 9.73, "PBE0-D3(BJ)": 9.62, "r²SCAN-D4": 9.71, "B2GP-PLYP-D3(BJ)": 9.66, "CCSD(T)": 9.81}, {"member": "e⁻ + InH2(NEtMe) → InH(NEtMe)⁺ + H + 2 e⁻", "ωB97M-V": 9.29, "PBE0-D3(BJ)": 9.13, "r²SCAN-D4": 9.2, "B2GP-PLYP-D3(BJ)": 9.13, "CCSD(T)": 9.29}, {"member": "e⁻ + PH2(NEtMe) → PH(NEtMe)⁺ + H + 2 e⁻", "ωB97M-V": 9.66, "PBE0-D3(BJ)": 9.66, "r²SCAN-D4": 9.65, "B2GP-PLYP-D3(BJ)": 9.56, "CCSD(T)": 9.65}, {"member": "e⁻ + AsH2(NEtMe) → AsH(NEtMe)⁺ + H + 2 e⁻", "ωB97M-V": 9.48, "PBE0-D3(BJ)": 9.41, "r²SCAN-D4": 9.41, "B2GP-PLYP-D3(BJ)": 9.31, "CCSD(T)": 9.42}, {"member": "e⁻ + SbH2(NEtMe) → SbH(NEtMe)⁺ + H + 2 e⁻", "ωB97M-V": 9.31, "PBE0-D3(BJ)": 9.18, "r²SCAN-D4": 9.17, "B2GP-PLYP-D3(BJ)": 9.07, "CCSD(T)": 9.2}], "agreement": {"margin": 0.05, "all methods": {"on_each_member's_sign": {"agree": 7, "disagree": 0}, "on_each_pair's_order": {"agree": 18, "disagree": 0, "too_close_to_tell": 3}}, "PBE0-D3(BJ) against ωB97M-V": {"on_each_member's_sign": {"agree": 7, "disagree": 0}, "on_each_pair's_order": {"agree": 18, "disagree": 0, "too_close_to_tell": 3}, "mean_difference": -0.0843, "mean_absolute_difference_as_percent_of_the_mean_size": 0.9, "mean_absolute_difference_in_changes_between_members_as_percent_of_their_mean_size": 14.3}, "r²SCAN-D4 against ωB97M-V": {"on_each_member's_sign": {"agree": 7, "disagree": 0}, "on_each_pair's_order": {"agree": 20, "disagree": 0, "too_close_to_tell": 1}, "mean_difference": -0.05, "mean_absolute_difference_as_percent_of_the_mean_size": 0.5, "mean_absolute_difference_in_changes_between_members_as_percent_of_their_mean_size": 12.4}, "B2GP-PLYP-D3(BJ) against ωB97M-V": {"on_each_member's_sign": {"agree": 7, "disagree": 0}, "on_each_pair's_order": {"agree": 20, "disagree": 0, "too_close_to_tell": 1}, "mean_difference": -0.113, "mean_absolute_difference_as_percent_of_the_mean_size": 1.2, "mean_absolute_difference_in_changes_between_members_as_percent_of_their_mean_size": 19.5}, "CCSD(T) against ωB97M-V": {"on_each_member's_sign": {"agree": 7, "disagree": 0}, "on_each_pair's_order": {"agree": 20, "disagree": 0, "too_close_to_tell": 1}, "mean_difference": 0.0129, "mean_absolute_difference_as_percent_of_the_mean_size": 0.7, "mean_absolute_difference_in_changes_between_members_as_percent_of_their_mean_size": 19.1}}}, {"quantity": "the threshold at 0 K of dissociative attachment, with the electron on what remains, in eV", "methods_and_checks": ["A threshold is the least energy that an electron has to bring for the parts at rest, with no barrier or resonance calculated, and a negative one means that the step gives out energy. Single points in PySCF, in a triple-zeta basis with diffuse functions (quadruple zeta for CCSD(T)), on ωB97X-D3(BJ) structures, with a shared spin–orbit shift and, unless the value is vertical, zero-point energy. A member may never have been made. Each ion has the lowest form that any start reached. Other isomers weren't searched for, and may lie lower. Thresholds of attachment aren't checked against measurements."], "members": [{"member": "e⁻ + BH2(NEtMe) → BH(NEtMe)⁻ + H", "ωB97M-V": 4.6, "PBE0-D3(BJ)": 4.54, "r²SCAN-D4": 4.53, "B2GP-PLYP-D3(BJ)": 4.65, "CCSD(T)": 4.54}, {"member": "e⁻ + AlH2(NEtMe) → AlH(NEtMe)⁻ + H", "ωB97M-V": 2.57, "PBE0-D3(BJ)": 2.43, "r²SCAN-D4": 2.53, "B2GP-PLYP-D3(BJ)": 2.61, "CCSD(T)": 2.53}, {"member": "e⁻ + GaH2(NEtMe) → GaH(NEtMe)⁻ + H", "ωB97M-V": 2.11, "PBE0-D3(BJ)": 2.06, "r²SCAN-D4": 2.1, "B2GP-PLYP-D3(BJ)": 2.16, "CCSD(T)": 2.15}, {"member": "e⁻ + InH2(NEtMe) → InH(NEtMe)⁻ + H", "ωB97M-V": 1.42, "PBE0-D3(BJ)": 1.32, "r²SCAN-D4": 1.32, "B2GP-PLYP-D3(BJ)": 1.32, "CCSD(T)": 1.36}, {"member": "e⁻ + PH2(NEtMe) → PH(NEtMe)⁻ + H", "ωB97M-V": 2.39, "PBE0-D3(BJ)": 2.34, "r²SCAN-D4": 2.33, "B2GP-PLYP-D3(BJ)": 2.38, "CCSD(T)": 2.34}, {"member": "e⁻ + AsH2(NEtMe) → AsH(NEtMe)⁻ + H", "ωB97M-V": 1.88, "PBE0-D3(BJ)": 1.85, "r²SCAN-D4": 1.86, "B2GP-PLYP-D3(BJ)": 1.87, "CCSD(T)": 1.85}, {"member": "e⁻ + SbH2(NEtMe) → SbH(NEtMe)⁻ + H", "ωB97M-V": 1.47, "PBE0-D3(BJ)": 1.44, "r²SCAN-D4": 1.47, "B2GP-PLYP-D3(BJ)": 1.47, "CCSD(T)": 1.45}], "agreement": {"margin": 0.05, "all methods": {"on_each_member's_sign": {"agree": 7, "disagree": 0}, "on_each_pair's_order": {"agree": 20, "disagree": 0, "too_close_to_tell": 1}}, "PBE0-D3(BJ) against ωB97M-V": {"on_each_member's_sign": {"agree": 7, "disagree": 0}, "on_each_pair's_order": {"agree": 20, "disagree": 0, "too_close_to_tell": 1}, "mean_difference": -0.0657, "mean_absolute_difference_as_percent_of_the_mean_size": 2.8, "mean_absolute_difference_in_changes_between_members_as_percent_of_their_mean_size": 3.9}, "r²SCAN-D4 against ωB97M-V": {"on_each_member's_sign": {"agree": 7, "disagree": 0}, "on_each_pair's_order": {"agree": 20, "disagree": 0, "too_close_to_tell": 1}, "mean_difference": -0.0429, "mean_absolute_difference_as_percent_of_the_mean_size": 1.8, "mean_absolute_difference_in_changes_between_members_as_percent_of_their_mean_size": 3.8}, "B2GP-PLYP-D3(BJ) against ωB97M-V": {"on_each_member's_sign": {"agree": 7, "disagree": 0}, "on_each_pair's_order": {"agree": 20, "disagree": 0, "too_close_to_tell": 1}, "mean_difference": 0.00286, "mean_absolute_difference_as_percent_of_the_mean_size": 1.6, "mean_absolute_difference_in_changes_between_members_as_percent_of_their_mean_size": 5.1}, "CCSD(T) against ωB97M-V": {"on_each_member's_sign": {"agree": 7, "disagree": 0}, "on_each_pair's_order": {"agree": 20, "disagree": 0, "too_close_to_tell": 1}, "mean_difference": -0.0314, "mean_absolute_difference_as_percent_of_the_mean_size": 1.8, "mean_absolute_difference_in_changes_between_members_as_percent_of_their_mean_size": 3.3}}}]}